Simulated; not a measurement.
{"material": "amorphous Fe₄₈Y₁₉Co₁₇Ga₁₆", "nominal_atomic_percent": {"Co": 17.0, "Fe": 48.0, "Ga": 16.0, "Y": 19.0}, "how_its_cells_were_made": "The learned potential PET-OMat-S 1.0 cooled 4 melts of about 100 atoms (starting temperature 1600 to 1700 K) at 12 to 14 K/ps, with its pressure corrected to DFT's, to 45% of their starting temperature, and then to 300 K in a few ps. VASP, in r²SCAN at one k-point, with collinear spin from a ferromagnetic start, then relaxed each glass's atoms and volume at 0 K. So fast a quench leaves more disorder than a real glass has, and the composition may really crystallise or unmix.", "cell": "Number 4 of 4. One cell's values scatter about the glass's.", "atoms_in_the_cell": {"Co": 17, "Fe": 48, "Ga": 16, "Y": 19}, "structure": {"method": "A learned potential's quench, relaxed in r²SCAN by VASP.", "cubic_cell_side_angstrom": 11.648, "positions_angstrom": {"Co": [[4.23, 2.29, 7.93], [0.11, 10.57, 6.2], [5.92, 0.74, 11.18], [7.83, 5.47, 3.99], [3.81, 11.21, 11.16], [2.58, 5.75, 9.5], [8.31, 8.7, 6.83], [9.41, 0.11, 1.02], [7.14, 0.87, 1.58], [7.02, 9.54, 4.3], [4.63, 7.18, 9.26], [10.42, 10.0, 8.2], [8.22, 11.33, 3.27], [4.21, 4.16, 9.51], [3.52, 1.1, 3.72], [0.3, 4.43, 3.47], [6.29, 5.37, 9.44]], "Fe": [[11.16, 8.77, 4.07], [4.24, 4.83, 1.89], [2.57, 6.82, 0.56], [8.59, 11.35, 7.46], [10.53, 11.03, 3.06], [0.7, 7.19, 2.68], [0.42, 0.69, 1.8], [10.99, 0.76, 4.88], [8.2, 1.81, 11.39], [8.57, 5.49, 9.64], [1.14, 5.71, 7.57], [1.81, 5.06, 1.99], [0.77, 9.72, 2.24], [2.07, 9.72, 0.01], [2.9, 2.65, 1.84], [9.41, 7.64, 8.85], [4.85, 8.29, 3.96], [4.85, 7.15, 1.69], [11.38, 10.69, 0.24], [1.3, 11.13, 4.1], [4.1, 8.4, 11.24], [6.42, 1.4, 7.49], [3.76, 1.98, 10.38], [2.97, 8.72, 2.13], [1.94, 8.7, 4.53], [4.69, 1.13, 1.47], [8.0, 9.64, 9.03], [6.82, 7.37, 8.21], [5.23, 3.17, 0.28], [5.44, 5.85, 3.86], [9.97, 9.21, 10.58], [3.09, 6.65, 3.38], [10.11, 6.71, 11.03], [0.33, 8.04, 0.49], [9.68, 11.61, 9.83], [10.31, 4.15, 11.09], [1.96, 1.23, 0.07], [0.76, 5.52, 11.14], [4.68, 0.28, 8.97], [5.77, 10.03, 10.1], [2.8, 4.09, 11.53], [0.62, 3.25, 0.9], [1.13, 6.21, 4.83], [7.89, 10.68, 11.31], [7.24, 0.32, 9.32], [3.72, 10.4, 4.24], [8.76, 7.9, 4.58], [10.83, 5.48, 8.93]], "Ga": [[3.58, 9.48, 9.04], [5.0, 1.76, 5.59], [10.8, 5.48, 1.47], [2.92, 4.18, 7.38], [7.04, 7.42, 2.72], [2.25, 9.74, 6.82], [10.28, 6.08, 4.01], [10.92, 0.92, 7.42], [4.77, 5.77, 11.3], [1.11, 2.1, 3.7], [6.23, 2.74, 9.6], [2.78, 11.27, 1.92], [10.91, 1.61, 11.29], [9.38, 10.27, 5.25], [6.52, 7.32, 5.63], [5.9, 0.12, 3.86]], "Y": [[3.12, 4.01, 4.55], [5.79, 10.22, 6.83], [1.06, 3.15, 9.38], [9.46, 8.7, 1.77], [1.21, 11.38, 9.38], [5.89, 4.35, 6.86], [8.25, 1.65, 5.42], [11.43, 3.66, 6.02], [2.28, 1.06, 6.37], [0.92, 8.01, 9.46], [5.72, 9.99, 1.56], [9.84, 2.62, 2.49], [6.13, 3.08, 3.18], [11.22, 7.88, 6.53], [7.68, 4.9, 0.81], [7.14, 7.76, 11.03], [3.57, 7.08, 6.59], [9.07, 2.74, 8.76], [8.78, 5.71, 6.69]]}}, "density": {"method": "The volume that VASP's r²SCAN gave after the learned potential's quench.", "known_error": "Against 31 measured amorphous metals it was 3% high on average, and its root-mean-square error in a change was 9%.", "g_per_cm3": 6.82}}